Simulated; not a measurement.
{"formula": "BaSi4O9", "space_group": "P321", "property": "point defect", "of": {"defect": "As on Si's site", "site": ["Si", "1a", 0, 0, 0]}, "method": {"name": "HSE06 supercell at one k-point, with the atoms held where r²SCAN left them after a search in PBEsol, and corrected for its size", "program": "VASP 6.6.1, with our DFT code for the band gap and the permittivities, and pydefect 0.10.1 for the correction"}, "notes": ["Only the nearest neighbours are listed, so longer bonds may be left out.", "The remaining notes are on the crystal's structure and ground state.", "The measured crystal that matches it was made under high pressure, and may be only metastable at normal pressure.", "A real form can lie above another if it is made at high pressure or temperature. DFT can also misrank two forms, as r²SCAN puts rutile above anatase, and hcp Co above bcc.", "The gap in r²SCAN is typically 20 to 30% too narrow, by our tests."], "caution": "Some of these results are doubtful; see the notes after them.", "structure": {"cell": {"a": 11.266, "c": 4.487}, "sites": [["Ba", "3e", 0.3343, 0, 0], ["Si", "1a", 0, 0, 0], ["Si", "2d", "1/3", "2/3", 0.9032], ["Si", "3f", 0.8188, 0, 0.5], ["Si", "6g", 0.1477, 0.6649, 0.4125], ["O", "3f", 0.5289, 0, 0.5], ["O", "6g", 0.0713, 0.1491, 0.7657], ["O", "6g", 0.1114, 0.7863, 0.33], ["O", "6g", 0.186, 0.6018, 0.1308], ["O", "6g", 0.2586, 0.7406, 0.6759]], "relaxed_in": "r²SCAN", "starting_structure": "a measured one from the Crystallography Open Database"}, "values": {"host_band_gap_eV": 6.45, "stable_charges": [1, -1], "transition_levels": [{"charges": "+1/-1", "above_valence_band_eV": 3.88, "below_conduction_band_eV": 2.57}]}, "ground_state": {"method": "r²SCAN", "program": "our DFT code", "energy_above_hull_meV_per_atom": 30, "magnetic_order": "none"}, "notes_on_the_results": {"notes": ["Charges from +1 to −1 were calculated, in a supercell of 126 atoms whose images lie 11.3 Å apart. There, at one mean-value k-point, away from Γ, VASP relaxed ten defect structures with PBEsol, and then, with r²SCAN, the best at each charge that the defect held. A relaxation stops, often at its first step in the second functional, once it is predicted to gain under 4 meV more in the first or 8 meV in the second, and that gain is counted. One that runs out of steps may have up to 50 meV left. The size correction (after Kumagai and Oba) uses a static permittivity of 8.3 to 9.2 by axis. Of three sites it is on the one that is lowest at a charge of +1, by 0.10 and 0.47 eV in PBEsol. Its other charges were started only there, and on another site its levels may differ. Of the four sites that Si has, only three were calculated.", "VASP then ran HSE06 on three of the defect's structures and on the perfect cell, with the atoms held. Those are the states that were stable in r²SCAN or might become so, and the hybrid hasn't tested any other charge. The valence-band top is the perfect cell's highest level, moved by r²SCAN's step from its k-point to the true top, and the gap of 6.5 eV is HSE06's by our DFT code.", "As the Fermi level rises through the gap, the defect's charge goes from +1 to −1. (+1/−1) lies 3.88 eV above the valence-band top and 2.57 eV below the conduction-band bottom. It takes more than one electron at once (negative U), and there the charge 0 lies 0.35 eV higher.", "Counting from the valence-band top, the study from r²SCAN's energies, in the same gap, has (+1/−1) at 3.85 eV.", "At a charge of +1, it has 6 O at 1.83 Å, where Si had 6 O at 1.80 Å. At a charge of −1, it has 6 O at 2.12 Å, where Si had 6 O at 1.80 Å.", "HSE06 often makes so wide a gap too narrow, by a few tenths of an eV or, in the widest, by over 2 eV, so levels may lie further from one edge or both than is given, and one just inside the true gap may be missed.", "The remaining notes are on the crystal's structure and ground state.", "The crystal's relaxation began in space group P3 with 42 atoms in the primitive cell, and ended within 0.03 Å of the higher symmetry of space group P321.", "Another structure of this formula, one from the Materials Project in space group P-6c2, lies 21 meV per atom below the crystal."], "on_the_method": {"known_error": "Twenty donors' levels were 0.13 eV from measured ones on average, but the eight deeper than 0.1 eV were 0.3 off and the worst 1.2."}}, "run_times": {"this_property": ["Our DFT code, r²SCAN single point (42 atoms, 20 k-points): 67 s on 4 vCPUs (AMD EPYC 7R43).", "Our DFT code, HSE06 single point with band energies (42 atoms, 20 k-points, bands at 1 k-point): 3.0 min on 16 vCPUs (AMD EPYC).", "Our DFT code, r²SCAN single point with band energies (42 atoms, 45 k-points, bands at 4 k-points): 14 s on 16 vCPUs (AMD EPYC).", "Our DFT code, r²SCAN DFPT Γ-point phonons, permittivity and Born charges with their ground state (42 atoms, 20 k-points, further k-points of its own for the field's response): 2.5 min on 16 vCPUs (AMD EPYC).", "pydefect, finite-size charge corrections, 11 runs: 2 to 4 s each on 4 vCPUs (AMD EPYC), summing to 33 s.", "Its runs, timed or not, include those on the perfect crystal, and the semilocal search for the defect's structures."]}}